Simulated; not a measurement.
{"formula": "MoNi12Ga3", "space_group": "P4/mmm", "property": "plasma frequency and Fermi velocity", "method": {"name": "r²SCAN", "program": "The DFT code and BoltzTraP2 26.3.1", "known_error": "In our tests on 28 metals, its plasma frequencies missed the measured ones by 13% in the median and were mostly too high, most of all in the magnets Fe and FeSn, at 1.7 and 2.6 times the measured."}, "notes": ["BoltzTraP2 interpolated the bands from 300 irreducible k-points. The sums over the Fermi surface are at 300 K, without spin–orbit coupling. The plasma frequency is Drude's, unscreened. All electrons are taken to have one mean free path λ, which isn't calculated. Correlations that make electrons heavier are left out.", "These are the figures of the magnetic order that is given, and can change much with that order."], "caution": "The crystal's structure or ground state is in some doubt; see the notes after the results.", "structure": {"cell": {"a": 3.557, "c": 14.146}, "sites": [["Mo", "1a", 0, 0, 0], ["Ni", "1c", 0.5, 0.5, 0], ["Ni", "1d", 0.5, 0.5, 0.5], ["Ni", "2h", 0.5, 0.5, 0.2504], ["Ni", "4i", 0, 0.5, 0.1251], ["Ni", "4i", 0, 0.5, 0.3764], ["Ga", "1b", 0, 0, 0.5], ["Ga", "2g", 0, 0, 0.2551]], "relaxed_in": "r²SCAN", "starting_structure": "a calculated one from the Alexandria database"}, "values": {"plasma_frequency_eV": 2.05, "rms_fermi_velocity_1e5_m_per_s": 2.04, "resistivity_times_mean_free_path_1e-16_ohm_m2": 29.5, "lowest_plasma_frequency_eV": 1.42, "highest_plasma_frequency_eV": 2.3, "resistivity_times_mean_free_path_along_best_axis_1e-16_ohm_m2": 23.0, "resistivity_times_mean_free_path_along_worst_axis_1e-16_ohm_m2": 66.7, "spin_polarisation_of_current_percent": 17}, "ground_state": {"method": "r²SCAN", "program": "dft", "energy_above_hull_meV_per_atom": 0, "magnetic_order": "ferromagnetic", "kind_of_order_is_decided_in_this_method": false}, "notes_on_the_results": {"notes": ["The plasma frequency is 2.30 eV in the ab plane and 1.42 along c, with a root mean square of 2.05.", "The resistivity times λ is 23.0 × 10⁻¹⁶ Ω m² in the ab plane and 66.7 along c, with a harmonic mean of 29.5.", "The mean plasma frequency is 1.56 eV for the majority spin and 1.32 eV for the minority spin, which add in squares. In these sums the two spins have 0.11 and 0.32 states per eV and atom, with root-mean-square velocities of 3.06 and 1.53 × 10⁵ m/s. With one relaxation time, the current's spin polarisation is 17%, in favour of the majority spin.", "The remaining notes are on the crystal's structure and ground state.", "The magnetic order is undecided, since the lowest states are too close to rank with confidence. DFT often gives a metal weak moments that the real one lacks, so this one's may not be real."]}, "run_times": {"this_property": ["r²SCAN single point with band energies, 7 runs (16 atoms, 1,352 k-points, spin-polarised): from 46 s (bands at 56 k-points) to 80 s (bands at 300 k-points) on 16 vCPUs, summing to 7.2 min.", "BoltzTraP2, band interpolation and Boltzmann transport, 3 runs (16 atoms): from 6 s (30 bands, 128 irreducible k-points) to 7 s (30 bands, 300 irreducible k-points) on 4 vCPUs (Intel Xeon), summing to 20 s.", "Together these used 2.0 vCPU-hours."]}}